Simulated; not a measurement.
{"formula": "Ba2AuAs", "space_group": "Fm-3m", "property": "Seebeck coefficient against doping and temperature", "of": {"carriers": "holes"}, "method": {"name": "Boltzmann equation at a constant relaxation time, on r²SCAN's bands with spin–orbit coupling and without rVV10", "program": "The DFT code and BoltzTraP2 26.3.1", "known_error": "In our tests on 18 doped crystals with gaps under 1 eV in r²SCAN, it missed 76 measured coefficients by 24 μV/K in the median, and nine in ten by under 100."}, "notes": ["BoltzTraP2 interpolated the bands from 239 k-points that symmetry leaves distinct, and misses further points near the edges by about 1 meV.", "Each mass is that of one parabolic band with as many holes and the same conductivity or Seebeck coefficient. Those are of the holes alone, and count the undoped crystal's own among them.", "While one sign of carrier conducts, the coefficient depends on how the relaxation time changes with energy, and not on its length. The second set of values has scattering in proportion to the density of states, which in doped crystals missed measurements by more, nearly always falling short, and sometimes had the wrong sign.", "Doping only moves the Fermi level in the static crystal's bands, which is crude at 10²¹ per cm³. Phonon drag and polarons are left out, and whether the crystal can be so doped or so heated isn't calculated."], "caution": "Some of these results are doubtful; see the notes after them.", "values": {"net_doping_per_cm3": [1e+18, 1e+19, 1e+20, 1e+21], "seebeck_coefficient_microvolt_per_K": {"300 K": [541, 345, 167, 82], "600 K": [653, 468, 279, 127], "900 K": [28, 480, 336, 155]}, "seebeck_coefficient_with_scattering_by_density_of_states_microvolt_per_K": {"300 K": [478, 282, 106, 35], "600 K": [550, 384, 196, 87], "900 K": [-270, 327, 264, 117]}, "conductivity_over_relaxation_time_1e18_per_ohm_m_s": {"300 K": [0.087, 0.86, 7.9, 64], "600 K": [0.074, 0.73, 7.1, 63], "900 K": [0.27, 0.7, 6.5, 60]}, "undoped_seebeck_coefficient_microvolt_per_K": {"600 K": -237, "900 K": -149}, "undoped_seebeck_coefficient_with_scattering_by_density_of_states_microvolt_per_K": {"600 K": -513, "900 K": -357}, "undoped_conductivity_over_relaxation_time_1e18_per_ohm_m_s": {"600 K": 0.013, "900 K": 0.28}, "undoped_carriers_of_each_sign_per_cm3": {"600 K": 5.9e+16, "900 K": 1.5e+18}, "fermi_level_below_the_valence_band_top_eV": {"300 K": [-0.1, -0.04, 0.04, 0.18], "600 K": [-0.26, -0.14, -0.02, 0.16], "900 K": [-0.4, -0.27, -0.09, 0.13]}, "conductivity_mass_in_electron_masses": {"300 K": [0.32, 0.33, 0.35, 0.44], "600 K": [0.39, 0.39, 0.4, 0.44], "900 K": [0.43, 0.43, 0.43, 0.47]}, "seebeck_mass_in_electron_masses": {"300 K": [1.4, 1.5, 1.5, 2.8], "600 K": [1.9, 1.9, 2.0, 2.4], "900 K": [2.1, 2.1, 2.1, 2.1]}, "highest_power_factor_over_relaxation_time_1e10_W_per_m_K2_s": {"300 K": 43, "600 K": 100, "900 K": 150}, "doping_at_that_power_factor_per_cm3": {"300 K": 1e+21, "600 K": 1e+21, "900 K": 9e+20}, "seebeck_coefficient_at_that_power_factor_microvolt_per_K": {"300 K": 82, "600 K": 130, "900 K": 161}, "with_a_coefficient_of_at_least_100_microvolt_per_K": {"highest_power_factor_over_relaxation_time_1e10_W_per_m_K2_s": {"300 K": 29}, "doping_at_that_power_factor_per_cm3": {"300 K": 4e+20}, "seebeck_coefficient_at_that_power_factor_microvolt_per_K": {"300 K": 100}}, "gap_of_these_bands_eV": 0.77}, "structure": {"cell": {"a": 7.918}, "sites": [["Ba", "8c", 0.25, 0.25, 0.25], ["Au", "4a", 0, 0, 0], ["As", "4b", 0.5, 0.5, 0.5]], "relaxed_in": "r²SCAN+rVV10", "starting_structure": "a calculated one from the Open Quantum Materials Database"}, "ground_state": {"method": "r²SCAN+rVV10", "program": "dft", "energy_above_hull_meV_per_atom": 16, "magnetic_order": "none"}, "notes_on_the_results": {"notes": ["The undoped crystal's own electrons and holes change the coefficient by 10 μV/K or more up to 10¹⁸ per cm³ at 600 K and up to 10¹⁹ at 900 K, and the second set's often at heavier doping and lower temperature too. Those values hang on the gap, and on giving electrons and holes the same relaxation time. r²SCAN usually makes a gap too narrow. HSE06 gives these bands a gap of 0.86 eV.", "The bands have a gap of 0.77 eV, against a gap of 0.82 eV without spin–orbit coupling.", "Within 0.3 eV of their top, the valence bands have maxima at L (4 valleys). Valleys with a barrier of under 15 meV between them count as one.", "The undoped values hang on the gap, and the coefficient above all on the assumption that electrons and holes have the same relaxation time. At 600 K they hold only for a perfect crystal, since a real one's defects can outnumber so few carriers. At 300 K the gap is too wide for the sums to give them.", "The highest power factor is sought among the dopings of 10¹⁷ to 10²¹ per cm³ that give the coefficient the carriers' own sign, and leave the Fermi level within 0.5 eV of the gap. At 300 K it is still rising at one of those limits. At 300 K its coefficient is under 100 μV/K in size, so the carriers' own conduction of heat would leave a poor thermoelectric.", "The remaining notes are on the crystal's structure and ground state.", "At its size, the gap in r²SCAN+rVV10 is typically 20 to 40% too narrow, by our tests, and can be under half the real one."]}, "run_times": {"this_property": ["r²SCAN single point, 2 runs (4 atoms): 4 s (4×4×4 k-mesh) and 5 s (7×7×7 k-mesh) on 4 vCPUs (AMD EPYC).", "r²SCAN single point with band energies, 5 runs (4 atoms, 4×4×4 k-mesh): from 4 s (bands at 14 k-points) to 8 s (bands at 71 k-points) on 4 vCPUs (AMD EPYC), summing to 32 s.", "r²SCAN+SOC single point with band energies, 3 runs (4 atoms, 4×4×4 k-mesh): from 10 s (bands at 20 k-points) to 24 s (bands at 68 k-points) on 4 vCPUs (Intel Xeon), summing to 55 s.", "r²SCAN+SOC single point with band energies (4 atoms, 4×4×4 k-mesh, bands at 116 k-points): 12 s on 16 vCPUs (Intel Xeon).", "BoltzTraP2, band interpolation and Boltzmann transport (4 atoms, 5 bands, 239 irreducible k-points): 11 s on 4 vCPUs (Intel Xeon).", "BoltzTraP2, band interpolation and search for valleys (4 atoms, 5 bands, 239 irreducible k-points): 10 s on 4 vCPUs (Intel Xeon).", "Together these used 11 vCPU-minutes."]}}